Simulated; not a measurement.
{"formula": "Na2PbMgF6", "space_group": "R3", "property": "refractive index and optical absorption", "method": {"name": "r²SCAN with spin–orbit coupling, by independent particles, with the shift that would give HSE06's gap without the coupling, and without excitons, local fields or phonons", "program": "dft", "known_error": "In our tests it missed 15 measured gaps of compounds of Tl, Pb or Bi by 0.4 eV on average, mostly too low, and eight refractive indices were 4% too high."}, "notes": ["Each transition is smeared by 0.1 eV, which limits how well an onset is placed.", "In our tests on five halides of Tl or Pb, HSE06's gap with the coupling was 0.4 to 1.0 eV narrower than the measured one.", "The remaining notes are on the crystal's structure and ground state.", "Without spin–orbit coupling, the gap in r²SCAN of a halide of Tl or Pb is typically about 10% too narrow.", "With spin–orbit coupling a gap in r²SCAN is usually too narrow, so it needn't be nearer the real one than the gap without."], "structure": {"cell": {"a": 5.696, "c": 15.016}, "sites": [["Na", "3a", 0, 0, 0], ["Na", "3a", 0, 0, 0.4893], ["Pb", "3a", 0, 0, 0.2119], ["Mg", "3a", 0, 0, 0.6984], ["F", "9b", 0.0166, 0.2783, 0.6106], ["F", "9b", 0.0145, 0.6377, 0.4309]], "relaxed_in": "r²SCAN", "starting_structure": "a calculated one from the Alexandria database"}, "values": {"refractive_index_at_long_wavelengths": 1.54, "electronic_permittivity": 2.37, "refractive_index_at_589_nm": 1.56, "birefringence_at_long_wavelengths": 0.006, "birefringence_at_589_nm": 0.005, "abbe_number": 38, "onset_of_direct_absorption_at_1_per_μm_eV": 5.77, "onset_above_band_gap_eV": 0.02, "onset_of_direct_absorption_at_10_per_μm_eV": 5.91, "direct_absorption_at_589_nm_per_μm": 0, "efficiency_of_an_ideal_solar_cell_0.5_μm_thick_by_direct_absorption_percent": 0.0}, "ground_state": {"method": "r²SCAN", "program": "dft", "energy_above_hull_meV_per_atom": 58, "magnetic_order": "none"}, "notes_on_the_results": {"notes": ["Every transition is moved up by 0.94 eV, which without the coupling would make the least direct gap 6.18 eV, as in HSE06. The coupling narrows r²SCAN's least direct gap by 0.41 eV, to 4.83 eV, which the shift makes 5.77 eV. It narrows r²SCAN's band gap by 0.41 eV, and the same change turns the 6.15 eV in HSE06 into 5.75 eV.", "The polarisations' onsets lie close together: their spread, from where one reaches 1 per μm to where all do, is 0.02 eV.", "Up to 13 eV, the mean ε₂, smoothed by 0.1 eV, has peaks of 3.7 at 6.2 eV, 3.7 at 8.0 eV, 2.1 at 9.4 eV and 1.1 at 12.4 eV.", "Without the coupling, by the same functional and shift, absorption would reach 1 per μm at 6.18 eV, which is 0.03 eV above its band gap of 6.15 eV; the spread between polarisations would be 0.45 eV; the index at 589 nm would be 1.54; the Abbe number would be 44.0; a film's efficiency would be 0.0%."]}, "run_times": {"this_property": ["r²SCAN single point (10 atoms, 4×4×4 k-mesh): 7 s on 4 vCPUs (Intel Xeon).", "HSE06 single point with band energies (10 atoms, 50 k-points, bands at 3 k-points): 25 s on 16 vCPUs (Intel Xeon).", "r²SCAN+SOC single point with band energies (10 atoms, 4×4×4 k-mesh, with a search for the band edges over many further k-points): 7 s on 16 vCPUs (Intel Xeon).", "r²SCAN+SOC single point with independent-particle optics (10 atoms, 98 k-points, 6,272-point k-mesh for the optics, 146 bands): 11 min on 16 vCPUs (Intel Xeon).", "r²SCAN single point with independent-particle optics (10 atoms, 98 k-points, 6,272-point k-mesh for the optics, 73 bands): 1.8 min on 16 vCPUs (Intel Xeon).", "r²SCAN single point with independent-particle optics (10 atoms, 5×5×5 k-mesh, 73 bands, k·p interpolation between the k-points): 40 s on 4 vCPUs (Intel Xeon).", "Together these used 3.6 vCPU-hours."]}}